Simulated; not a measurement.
{"formula": "Ca2MgAu4Sn3", "space_group": "P-4m2", "property": "optical response and colour of a metal", "method": {"name": "r²SCAN", "program": "dft", "known_error": "In our tests on 21 metals, its reflectance near 633 nm missed the measured one by 4 percentage points in the median, but by 19 to 28 in copper, TiN and AuAl₂, and in an earlier test by 38 in VN."}, "notes": ["The spectrum is that of independent particles, without local fields or spin–orbit coupling. The free electrons' damping isn't calculated, but taken as 0.1 eV. The transitions between bands are smeared by 0.1 eV, and their lifetimes, which would smooth peaks and dips, are left out.", "A reflectance is a flat surface's at normal incidence, and the colour is that of its mirror reflection in daylight. They and ε are means over polarisations. The film is free-standing and has that mean ε, and the sunlight is AM1.5G. The sphere is far smaller than the wavelength, and a value for a range is a mean over photon energy. The dip is the lowest clear local minimum from 390 to 750 nm, and its place is only rough.", "r²SCAN puts the filled d bands of Au too high, so any transitions from them begin too low, in a true metal by some tenths of an eV.", "The lowest plasmon is taken as the first energy at which ε₁ rises through zero with an ε₂ under 2, or under 5 if that zero is sharp. The strongest peak of energy loss can lie far higher. Over 8 eV ε₁ often grazes zero, so the plasmon can be many eV wide, and another zero could have counted. Its energy hasn't been tested against measurement."], "structure": {"cell": {"a": 4.524, "c": 11.509}, "sites": [["Ca", "2g", 0, 0.5, 0.2631], ["Mg", "1a", 0, 0, 0], ["Au", "1c", 0.5, 0.5, 0.5], ["Au", "1d", 0, 0, 0.5], ["Au", "2g", 0, 0.5, 0.8653], ["Sn", "1b", 0.5, 0.5, 0], ["Sn", "2g", 0, 0.5, 0.636]], "relaxed_in": "r²SCAN", "starting_structure": "a calculated one from the Alexandria database"}, "values": {"unscreened_plasma_energy_of_free_electrons_eV": 5.03, "least_unscreened_plasma_energy_over_polarisations_eV": 4.87, "polarisation_of_plasmon_and_onset": "none, as they are those of the mean ε", "lowest_plasmon_eV": 11.65, "interband_onset_eV": null, "reflectance_percent": {"450 nm": 52, "550 nm": 49, "633 nm": 55, "650 nm": 54}, "permittivity_at_633_nm": {"ε1": -2.2, "ε2": 14}, "dip_in_reflectance": {"wavelength_nm": 540, "reflectance_percent": 49}, "interband_ε2": {"0.5 eV": 71, "0.75 eV": 35, "1 eV": 17, "1.25 eV": 16, "1.5 eV": 15, "2 eV": 13, "3 eV": 11, "5 eV": 5.7}, "plasmonic_quality_−ε1/ε2_at_633_nm": 0.16, "colour_CIELAB": {"L*": 77, "a*": 3, "b*": -1, "C*": 3}, "sunlight_absorbed_by_an_opaque_piece_percent": 39, "daylight_through_a_10_nm_film_percent": 32, "width_of_hyperbolic_range_eV": 0.0, "absorption_of_a_small_sphere_in_water_um2_per_um3": {"400 to 700 nm": 19, "700 to 1350 nm": 7.3}, "mean_interband_ε2_from_800_to_2500_nm": 26}, "ground_state": {"method": "r²SCAN", "program": "dft", "energy_above_hull_meV_per_atom": 69, "magnetic_order": "none"}, "notes_on_the_results": {"notes": ["The free electrons' plasma energy is 5.03 eV (4.9 across c and 5.4 along c). The mean ε₁ first rises through zero at 2.16 eV, but with an ε₂ of 12 that is too damped to count as a plasmon. The lowest zero that is sharp, or has little loss, is the plasmon at 11.65 eV.", "Up to 8 eV, the mean ε₂ of the transitions between bands has a local peak of 17 at 2.4 eV. It is already over 1 at 0.3 eV, the lowest energy that is looked at, so no onset is given. A clear window, in which it stays under 1 just above the plasmon, is looked for only where the plasmon lies under 5 eV.", "At 633 nm, by axis, ε is 2.5 + 16i across c and −12 + 11i along c. Depending on the polarisation, it reflects 47% across c and 71% along c, a contrast of 24 points.", "The absorption of a small sphere of it in water has no strong, clear peak between 0.5 and 5 eV, but rises to 89 μm² per μm³ by 5 eV. The sphere's plasmon needs ε₁ near −3.5 and a small ε₂.", "From 1.70 eV to 2.43 eV, ε₁ is negative for one polarisation and positive for another. But to count as hyperbolic it has to be larger in size than ε₂ in both, and no such range is 0.05 eV wide. Within that stretch it comes nearest at 2.24 eV, where ε is 5.2 + 15i across c and −5.2 + 7.5i along c."]}, "run_times": {"this_property": ["r²SCAN single point with independent-particle optics (10 atoms, 256 k-points, 128-point k-mesh for the optics, 153 bands, k·p interpolation between the k-points): 3.2 min on 4 vCPUs (Intel Xeon)."]}}